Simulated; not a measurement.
{"formula": "MnHfO4", "space_group": "P2/c", "property": "altermagnetism and spin splitting", "method": {"name": "r²SCAN+U (U = 1.7 eV on Mn)", "program": "dft", "known_error": "Its classing of a given order agreed with a second analysis for all 137 antiferromagnets in our tests, so it is as sure as the calculated order and structure."}, "notes": ["In the calculated order, spins are opposed in all of the Mn–Mn pairs at 3.03 Å and in none at 4.32 Å. The real crystal's pattern can be another.", "The values leave out spin–orbit coupling.", "The remaining notes are on the crystal's structure and ground state.", "In our tests on oxides, the gap in r²SCAN with a U missed measured ones by 0.5 eV on average, and was about as often too wide as too narrow.", "r²SCAN+U can choose the wrong magnetic order, or give one to a crystal that really has none."], "structure": {"cell": {"a": 4.744, "b": 5.22, "c": 5.016, "beta": 97.87}, "sites": [["Mn", "2e", 0, 0.1629, 0.25], ["Hf", "2f", 0.5, 0.7132, 0.25], ["O", "4g", 0.23, 0.0826, 0.9757], ["O", "4g", 0.259, 0.4033, 0.4015]], "relaxed_in": "r²SCAN+U (U = 1.7 eV on Mn)", "starting_structure": "a calculated one from the Alexandria database"}, "values": {"is_altermagnet": false, "largest_spin_moment_within_a_sphere_μB": 2.54}, "ground_state": {"method": "r²SCAN+U", "program": "dft", "energy_above_hull_meV_per_atom": 50, "magnetic_order": "antiferromagnetic"}, "notes_on_the_results": {"notes": ["It isn't an altermagnet, since a translation takes one spin's atoms to the other's, which makes the two spins' bands the same at every k-point. None of the orders that were searched is one."]}}